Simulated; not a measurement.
{"formula": "Y3ScC2", "space_group": "C2/m", "property": "Bader charges", "method": {"name": "r²SCAN+rVV10, with Bader's analysis of the density", "program": "our DFT code", "known_error": "In our tests on over 100 crystals, our DFT code's and VASP's mean charges of an element differed by 0.01 e in the median, and by about 0.3 e at most, in perchlorates, where our DFT code's match a calculation with all the electrons."}, "notes": ["Sites are numbered by element in the order of the structure's list, and are given only where an element's atoms differ by 0.05 e or more.", "A Bader charge is not an oxidation state: in a salt it's usually smaller, and in an alloy it also counts how the atoms share the space.", "Our own script averages the atoms' charges, and gives any maximum of the density on a bond between two like atoms of a non-metal or metalloid to those atoms.", "Electrons between the atoms, as in an electride, count as an atom's unless the density has a maximum there.", "The remaining notes are on the crystal's structure and ground state.", "r²SCAN+rVV10 can give a metal moments that are too large, or that the real one lacks, and can choose the wrong order."], "structure": {"cell": {"a": 15.675, "b": 3.544, "c": 12.248, "beta": 130.19}, "sites": [["Y", "4i", 0.1351, 0, 0.4512], ["Y", "4i", 0.1379, 0, 0.9465], ["Y", "4i", 0.3624, 0, 0.8006], ["Sc", "4i", 0.3486, 0, 0.2911], ["C", "4i", 0.2452, 0, 0.8671], ["C", "4i", 0.2522, 0, 0.3744]], "relaxed_in": "r²SCAN+rVV10", "starting_structure": "a calculated one from the Alexandria database"}, "values": {"mean_charges_e": {"Y": 1.22, "Sc": 1.24, "C": -2.41}, "charges_of_unlike_sites_e": {"Y1": 1.44, "Y2": 1.28, "Y3": 0.93}, "mean_basin_volumes_Å3": {"Y": 22.8, "Sc": 18.4, "C": 21.1}, "electrons_outside_the_atoms_per_formula_unit": 0.07}, "ground_state": {"method": "r²SCAN+rVV10", "program": "our DFT code", "energy_above_hull_meV_per_atom": 23, "magnetic_order": "ferromagnetic", "kind_of_order_is_decided_in_this_method": false}, "notes_on_the_results": {"notes": ["The density has maxima away from the nuclei, whose 0.07 electrons per formula unit belong to no atom."]}, "run_times": {"this_property": ["Our DFT code, r²SCAN+rVV10 single point with Bader charges (12 atoms, 400 k-points, spin-polarised): 73 s on 16 vCPUs (AMD EPYC)."]}}